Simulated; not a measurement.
{"formula": "Cr2MnFe", "space_group": "F-43m", "property": "magnetocrystalline anisotropy and orbital moments", "method": {"name": "r²SCAN with spin–orbit coupling, by second variation with a local stand-in for r²SCAN's exchange–correlation kernel in the spins' response", "program": "dft", "known_error": "We haven't tested its orbital moments against measurements."}, "notes": ["Orbital moments are means over a site's atoms, within atomic spheres, in second variation, and positive where parallel to the atom's spin.", "The finest k-mesh has 729 points, with 41 empty bands and a smearing of 0.1 eV.", "The remaining notes are on the crystal's structure and ground state.", "r²SCAN puts the magnetic metals Cr, Fe and Co too low in energy beside many of their compounds, so one that has been made can seem unstable, most of all where that element is among its competing phases.", "r²SCAN can give a metal moments that are too large, or that the real one lacks, and can choose the wrong order.", "r²SCAN's large moments on Cr made several metals' volumes over 5% too large in our tests."], "structure": {"cell": {"a": 5.859}, "sites": [["Cr", "4a", 0, 0, 0], ["Cr", "4c", 0.25, 0.25, 0.25], ["Mn", "4b", 0.5, 0.5, 0.5], ["Fe", "4d", 0.75, 0.75, 0.75]], "relaxed_in": "r²SCAN", "starting_structure": "a calculated one from the Open Quantum Materials Database"}, "values": {"anisotropy_constant_MJ_per_m3": null, "spin_magnetisation_T": 0.7, "orbital_moments_μB": {"spins along a": {"Cr1": -0.013, "Cr2": -0.012, "Mn": 0.006, "Fe": 0.026}}}, "ground_state": {"method": "r²SCAN", "program": "dft", "energy_above_hull_meV_per_atom": 175, "magnetic_order": "ferrimagnetic"}, "notes_on_the_results": {"notes": ["In the calculated order, spins are opposed in all of the Cr1–Cr2 pairs at 2.54 Å and in all of the Cr2–Mn pairs at 2.54 Å. An element's sites are numbered as they come in the structure. The real crystal's pattern can be another.", "Spin–orbit coupling is added to the collinear state by second variation. In r²SCAN the spin moments within atomic spheres are Cr1 2.51, Cr2 −2.65, Mn 3.39, Fe −0.13 μB.", "The crystal and its order are cubic, so to second order in the coupling no direction is favoured. The fourth-order constant that is left isn't calculated. In a metal it is usually some hundredths of a MJ/m³, but can be much more where an atom has a large orbital moment."]}, "run_times": {"this_property": ["r²SCAN single point with force-theorem magnetic anisotropy (4 atoms, 9×9×9 k-mesh, spin-polarised): 35 s on 4 vCPUs (AMD EPYC)."]}}